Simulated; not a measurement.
{"formula": "V5CrAl2", "space_group": "I4/mmm", "property": "magnetic moments under pressure", "method": {"name": "r²SCAN, from cells of slightly less and more volume with the shape and atoms relaxed, at 0 K", "program": "dft", "known_error": "In our tests of r²SCAN on three strongly magnetic metals, the net moment's fall with pressure was within 12% of the measured one in two of them, but three times too small in YFe₂, and in 29 crystals whose d ln m/d ln V was 1 or more, another meta-GGA found no magnetic order in half, and typically differed by a factor of two in the rest."}, "notes": ["The remaining notes are on the crystal's structure and ground state.", "r²SCAN puts the magnetic metals Cr, Fe and Co too low in energy beside many of their compounds, so one that has been made can seem unstable, most of all where that element is among its competing phases.", "r²SCAN can give a metal moments that are too large, or that the real one lacks, and can choose the wrong order."], "structure": {"cell": {"a": 4.302, "c": 11.774}, "sites": [["V", "2a", 0, 0, 0], ["V", "8g", 0, 0.5, 0.1133], ["Cr", "2b", 0, 0, 0.5], ["Al", "4e", 0, 0, 0.2501]], "relaxed_in": "r²SCAN", "starting_structure": "a calculated one from the Alexandria database"}, "values": {"log_moment_slope_with_log_volume": 3.82, "hydrostatic_bulk_modulus_GPa": 155}, "ground_state": {"method": "r²SCAN", "program": "dft", "energy_above_hull_meV_per_atom": 99, "magnetic_order": "antiferromagnetic"}, "notes_on_the_results": {"notes": ["With 2% less and more volume (steps of 0.02 in ln V), and the shape and atoms relaxed, in the same magnetic order, the pressure changes by +3.23 and −2.96 GPa, which is a bulk modulus of 155 GPa. Each 1% of volume changes a by 0.30% and c by 0.41%.", "The integral of the spin density's size, which is 0.60 μB per atom, changes by −7.84% when squeezed and by +7.44% when stretched, so d ln m/d ln V is 3.82."]}, "run_times": {"this_property": ["r²SCAN relaxation in a fixed cell, 5 runs (8 atoms, 864 k-points, spin-polarised): from 15 s (1 step) to 25 s (3 steps) on 16 vCPUs (AMD EPYC), summing to 98 s."]}}